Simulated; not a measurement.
{"formula": "SnB12H12", "space_group": "C2/c", "property": "Mössbauer parameters", "of": {"nucleus": "119Sn"}, "method": {"name": "r²SCAN", "program": "dft", "known_error": "In our tests its isomer shifts missed 27 measured ones by 0.12 mm/s on average, and its splittings were typically a quarter off, and too large for tin(II)."}, "notes": ["The parameters are for atoms at rest. Velocities are for the γ ray of 23.87 keV. The splitting has the sign of eQVzz, for the excited level's tabulated quadrupole moment Q of −132 mb (Stone, IAEA, INDC(NDS)-0833, 2021).", "The isomer shift is against CaSnO₃ or SnO₂, from the density at the nucleus by a straight line that is fitted to the measured shifts of 27 sites. How well it ranks similar crystals hasn't been tested.", "Spin–orbit coupling is left out, which can move the gradients at and beside Sn. In our tests it moved some heavy elements' by next to nothing, and Bi's in Bi₂Se₃ by over half.", "The remaining notes are on the crystal's structure and ground state.", "The gap in r²SCAN is typically 20 to 30% too narrow, by our tests."], "structure": {"cell": {"a": 7.11, "b": 12.98, "c": 10.674, "beta": 90.51}, "sites": [["Sn", "4e", 0, 0.1791, 0.25], ["B", "8f", 0.0361, 0.1671, 0.9068], ["B", "8f", 0.0806, 0.0564, 0.8136], ["B", "8f", 0.0806, 0.2786, 0.8141], ["B", "8f", 0.1517, 0.2349, 0.6637], ["B", "8f", 0.1544, 0.0982, 0.6622], ["B", "8f", 0.2237, 0.1672, 0.7994], ["H", "8f", 0.0646, 0.1669, 0.0178], ["H", "8f", 0.1151, 0.3344, 0.1622], ["H", "8f", 0.1391, 0.3572, 0.8581], ["H", "8f", 0.1428, 0.0203, 0.3612], ["H", "8f", 0.2363, 0.4491, 0.3986], ["H", "8f", 0.2418, 0.2157, 0.3997]], "relaxed_in": "r²SCAN", "starting_structure": "a guess, made by putting other elements into another crystal's structure, and relaxing or resizing it with learned potentials"}, "values": {"sites": {"Sn": {"isomer_shift_mm_per_s": 4.34, "quadrupole_splitting_mm_per_s": -0.41, "Vzz_1e21_V_per_m2": 4.96, "asymmetry": 0.13, "Vzz_axis": "at 58° to its shortest bond (to H)"}}}, "ground_state": {"method": "r²SCAN", "program": "dft", "energy_above_hull_meV_per_atom": 0, "magnetic_order": "none"}, "notes_on_the_results": {"notes": ["By Löwdin's projections, Sn's valence shell holds 1.90 s and 0.93 p electrons, of which the p orbital along the axis of Vzz holds 0.28 electrons, and the two across it 0.33 each on average. These counts move charge from anions to cations, so they compare only between sites with like neighbours, and to about 0.03 electron. In our tests an imbalance of under 0.2 electron followed the gradient poorly. In a few test crystals an s electron was worth about +3.6 mm/s of shift, and a p electron −0.4."]}, "run_times": {"this_property": ["r²SCAN single point with electric field gradients (50 atoms, 81 k-points): 13 s on 16 vCPUs (Intel Xeon).", "r²SCAN single point (50 atoms, 81 k-points): 18 s on 16 vCPUs (Intel Xeon).", "Together these used 8.3 vCPU-minutes."]}}